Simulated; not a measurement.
{"formula": "CaYO(BO3)", "space_group": "Pnma", "property": "core-level binding energy in X-ray photoemission", "of": {"line": "O 1s"}, "method": {"name": "HSE06 without the valence electrons' spin–orbit coupling, with a core electron taken out of one atom in a supercell of 84 atoms, and the valence electrons relaxed (ΔSCF)", "program": "dft", "known_error": "In our tests without moments, this calculation in HSE06 missed 25 measured lines of B to Ti by 0.45 eV on average, mostly on the low side."}, "notes": ["The hole leaves the supercell charged. The DFT code adds 0.63 eV for its periodic images, with the electrons' permittivity of 3.1 to 3.2 that it gives in r²SCAN.", "Counted from the valence band's top, an energy tells as much of that top as of the atom's charge, and a spectrum that is counted from the Fermi level would lie higher.", "The sites of O are numbered as the structure lists them, and a value without a site is the mean over its atoms.", "The energies are the calculation's own, with no measured line to set their scale. In the supercell, the DFT code's search for a lower state of the electrons was off. Satellites, vibrations and surfaces are left out.", "The remaining notes are on the crystal's structure and ground state.", "The gap in r²SCAN is typically 20 to 30% too narrow, by our tests."], "structure": {"cell": {"a": 10.445, "b": 3.58, "c": 9.599}, "sites": [["Ca", "4c", 0.0834, 0.25, 0.1698], ["Y", "4c", 0.1126, 0.25, 0.5875], ["B", "4c", 0.1997, 0.25, 0.8685], ["O", "4c", 0.0065, 0.25, 0.3856], ["O", "4c", 0.0676, 0.25, 0.8511], ["O", "4c", 0.2511, 0.25, 0.0006], ["O", "4c", 0.2761, 0.25, 0.7502]], "relaxed_in": "r²SCAN", "starting_structure": "a calculated one from the Materials Project"}, "values": {"binding_energy_from_the_valence_band_top_eV": 526.99, "binding_energy_from_the_valence_band_top_by_site_eV": {"O1": 525.83, "O2": 527.33, "O3": 527.45, "O4": 527.33}, "counted_from": "the valence band's top"}, "ground_state": {"method": "r²SCAN", "program": "dft", "energy_above_hull_meV_per_atom": 0, "magnetic_order": "none"}, "notes_on_the_results": {"notes": ["The same calculation in plain r²SCAN gives a mean of 528.49 eV. Part of that difference is the core's own, and alike in all of the element's crystals."]}, "run_times": {"this_property": ["HSE06 single point (28 atoms, 12 k-points): 23 s on 16 vCPUs (AMD EPYC).", "r²SCAN DFPT permittivity and Born charges with their ground state (28 atoms, 32 k-points, further k-points of its own for the field's response): 62 s on 4 vCPUs (Intel Xeon 6975P-C).", "pydefect, image-charge correction: 2 s on 4 vCPUs (AMD EPYC).", "HSE06 ΔSCF core-level binding energy from a ground state and a spin-polarised core-hole run, 4 runs (84 atoms, 4 k-points): 24 to 31 min each on 32 vCPUs (AMD EPYC), summing to 1.8 h.", "r²SCAN single point (28 atoms, 12 k-points): 14 s on 4 vCPUs (AMD EPYC).", "r²SCAN ΔSCF core-level binding energy from a ground state and a spin-polarised core-hole run, 4 runs (84 atoms, 4 k-points): 68 to 73 s each on 16 vCPUs (AMD EPYC), summing to 4.7 min.", "Together these used 59 vCPU-hours."]}}